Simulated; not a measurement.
{"formula": "SrRhCu3", "space_group": "Cmcm", "property": "electric field gradients and quadrupole couplings", "method": {"name": "r²SCAN", "program": "dft", "known_error": "In our tests on 74 crystals, none a known magnet or with a U, 83 quadrupole couplings lay typically 10% from the measured ones, but small ones can be far off, and in four salts with nearly degenerate d orbitals Fe's Mössbauer splittings were mostly 1.6 to 3 times too large."}, "notes": ["The gradients are for atoms at rest. Vzz is the tensor's principal value of largest size. A coupling is the size of eQVzz/h, for the isotope's tabulated quadrupole moment Q (Stone, IAEA, INDC(NDS)-0833, 2021). A site's number counts its element's sites in the structure's order.", "The gradients are those of the magnetic state, whose order, uneven filling of the orbitals or slight distortion can give a site a gradient or an asymmetry that the structure's symmetry forbids. Where it makes a site's atoms differ, the largest is given. An NQR line leaves out the hyperfine field of that order, which would split it."], "caution": "Some of these results are doubtful; see the notes after them.", "structure": {"cell": {"a": 5.665, "b": 11.975, "c": 5.02}, "sites": [["Sr", "4c", 0, 0.3977, 0.25], ["Rh", "4a", 0, 0, 0], ["Cu", "4c", 0, 0.8089, 0.25], ["Cu", "8g", 0.2147, 0.1583, 0.25]], "relaxed_in": "r²SCAN", "starting_structure": "a calculated one from the Alexandria database"}, "values": {"sites": {"Sr": {"Vzz_1e21_V_per_m2": -6.83, "asymmetry": 0.42, "isotope": "87Sr", "quadrupole_coupling_size_MHz": 50.3, "highest_NQR_line_MHz": 8.27}, "Rh": {"Vzz_1e21_V_per_m2": 3.43, "asymmetry": 0.85}, "Cu1": {"Vzz_1e21_V_per_m2": 4.17, "asymmetry": 0.59, "Vzz_axis": "along a", "isotope": "63Cu", "quadrupole_coupling_size_MHz": 22.2, "highest_NQR_line_MHz": 11.7}, "Cu2": {"Vzz_1e21_V_per_m2": -4.2, "asymmetry": 0.45, "Vzz_axis": "towards a neighbouring Cu", "isotope": "63Cu", "quadrupole_coupling_size_MHz": 22.3, "highest_NQR_line_MHz": 11.5}}}, "ground_state": {"method": "r²SCAN", "program": "dft", "energy_above_hull_meV_per_atom": 138, "magnetic_order": "antiferromagnetic"}, "notes_on_the_results": {"notes": ["By Löwdin's projections, Cu1's d orbitals hold 9.76 electrons, and dxy + dx²−y² − (dxz + dyz)/2 − dz² is −0.02, with z along the axis of Vzz; Cu2's d orbitals hold 9.77 electrons, and dxy + dx²−y² − (dxz + dyz)/2 − dz² is +0.03, with z along the axis of Vzz. These counts move charge from anions to cations, so they compare only between sites with like neighbours, and to about 0.03 electron. A positive imbalance makes Vzz more positive, but uneven p orbitals, which aren't counted, often outweigh it.", "At Sr and Rh, a coarser mesh of k-points may change the gradient by up to a quarter, or by 0.04 × 10²¹ V/m² where it is small.", "Where the asymmetry is near 1, Vzz's sign and axis say little.", "The remaining notes are on the crystal's structure and ground state.", "DFT often gives a metal weak moments that the real one lacks, so this one's may not be real.", "The ground state leaves out spin–orbit coupling, which is strong on Rh, and can change or remove the moments, and with them the order and any gap."]}, "run_times": {"this_property": ["r²SCAN single point with electric field gradients, 2 runs (20 atoms, spin-polarised): 2.2 min (252 k-points) and 5.2 min (560 k-points) on 16 vCPUs (Intel Xeon).", "r²SCAN single point (20 atoms, 252 k-points, spin-polarised): 2.0 min on 16 vCPUs (Intel Xeon).", "Together these used 2.5 vCPU-hours."]}}